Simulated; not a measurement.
{"formula": "Sr4CrNb3O12", "space_group": "Im-3m", "property": "magnetic moments under pressure", "method": {"name": "r²SCAN+U (U = 1 eV on Cr), from cells of slightly less and more volume with the shape and atoms relaxed, at 0 K", "program": "dft", "known_error": "In our tests of r²SCAN on three strongly magnetic metals, the net moment's fall with pressure was within 12% of the measured one in two of them, but three times too small in YFe₂, and in 29 crystals whose d ln m/d ln V was 1 or more, another meta-GGA found no magnetic order in half, and typically differed by a factor of two in the rest."}, "notes": ["The remaining notes are on the crystal's structure and ground state.", "r²SCAN+U can choose the wrong magnetic order, or give one to a crystal that really has none."], "caution": "The crystal's structure or ground state is in some doubt; see the notes after the results.", "values": {"log_moment_slope_with_log_volume": 0.49, "hydrostatic_bulk_modulus_GPa": 182}, "structure": {"cell": {"a": 7.994}, "sites": [["Sr", "8c", 0.25, 0.25, 0.25], ["Cr", "2a", 0, 0, 0], ["Nb", "6b", 0, 0.5, 0.5], ["O", "12d", 0.25, 0, 0.5], ["O", "12e", 0.2496, 0, 0]], "relaxed_in": "r²SCAN+U (U = 1 eV on Cr)", "starting_structure": "a calculated one from the Alexandria database"}, "ground_state": {"method": "r²SCAN+U", "program": "dft", "energy_above_hull_meV_per_atom": 27, "magnetic_order": "ferrimagnetic"}, "notes_on_the_results": {"notes": ["With 2% less and more volume (steps of 0.02 in ln V), and the shape and atoms relaxed, in the same magnetic order, the pressure changes by +3.81 and −3.49 GPa, which is a bulk modulus of 182 GPa.", "The integral of the spin density's size, which is 0.24 μB per atom, changes by −0.99% when squeezed and by +0.95% when stretched, so d ln m/d ln V is 0.49. The net moment doesn't change.", "The remaining notes are on the crystal's structure and ground state.", "The lowest calculated mixture of competing phases rests on the fitted energy of Cr, with which that metal's compounds are usually off by 0.1 eV for each of its atoms, and seldom by over 0.3. Alloys and other metal-rich compounds of Cr are left out in r²SCAN+U, and one of them might lower the mixture.", "The ground state's Fermi level lies about 1.0 eV above a gap of about 1.5 eV, with 2 electrons between them for every 20 atoms.", "The crystal comes out as a metal with its U, which suits insulators: a U favours moments, and an order of charges or orbitals that would open a gap can be missed."]}, "run_times": {"this_property": ["r²SCAN+U relaxation in a fixed cell, 3 runs (20 atoms, 7×7×7 k-mesh, spin-polarised): from 26 s (2 steps) to 39 s (3 steps) on 16 vCPUs (Intel Xeon), summing to 95 s."]}}